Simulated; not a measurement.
{"formula": "MnIr2Ga8", "space_group": "C2/m", "property": "magnetic moments under pressure", "method": {"name": "r²SCAN, from cells of slightly less and more volume with the shape and atoms relaxed, at 0 K", "program": "dft", "known_error": "In our tests of r²SCAN on three strongly magnetic metals, the net moment's fall with pressure was within 12% of the measured one in two of them, but three times too small in YFe₂, and in 29 crystals whose d ln m/d ln V was 1 or more, another meta-GGA found no magnetic order in half, and typically differed by a factor of two in the rest."}, "notes": ["The values leave out spin–orbit coupling.", "The remaining notes are on the crystal's structure and ground state.", "r²SCAN can give a metal moments that are too large, or that the real one lacks, and can choose the wrong order."], "values": {"log_moment_slope_with_log_volume": 3.26, "hydrostatic_bulk_modulus_GPa": 90.1}, "structure": {"cell": {"a": 10.662, "b": 8.641, "c": 4.584, "beta": 112.15}, "sites": [["Mn", "2a", 0, 0, 0], ["Ir", "4i", 0.3164, 0, 0.0579], ["Ga", "4i", 0.1307, 0, 0.5406], ["Ga", "4i", 0.4233, 0, 0.66], ["Ga", "8j", 0.1335, 0.2219, 0.0122]], "relaxed_in": "r²SCAN", "starting_structure": "a calculated one from the Alexandria database"}, "ground_state": {"method": "r²SCAN", "program": "dft", "energy_above_hull_meV_per_atom": 102, "magnetic_order": "antiferromagnetic"}, "notes_on_the_results": {"notes": ["With 2% less and more volume (steps of 0.02 in ln V), and the shape and atoms relaxed, in the same magnetic order, the pressure changes by +1.87 and −1.74 GPa, which is a bulk modulus of 90.1 GPa. Each 1% of volume changes a by 0.36%, b by 0.30% and c by 0.45%, and the angles too.", "The integral of the spin density's size, which is 0.27 μB per atom, changes by −7.05% when squeezed and by +6.00% when stretched, so d ln m/d ln V is 3.26."]}, "run_times": {"this_property": ["r²SCAN relaxation in a fixed cell, 9 runs (22 atoms, 245 k-points, spin-polarised): from 76 s to 3.5 min (both of those: 5 steps) on 16 vCPUs, summing to 18 min."]}}